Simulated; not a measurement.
{"material": "amorphous Zr₀.₇Ti₀.₃O₂ on Ge", "family": "amorphous insulators on silicon, germanium and other cubic channels", "design": {"channel": "Ge", "host": "Zr", "guest": "Ti", "share": 0.3, "nitrogen": 0}, "what": "one periodic stack of amorphous Zr₀.₇Ti₀.₃O₂ and Ge(001), with two interfaces", "formula": "Ti12Zr28Ge88O96", "method": "A stack is periodic, with two abrupt interfaces on Ge(001), and has no native oxide, interlayer, hydrogen or fixed charge. The insulator has just enough extra anions to take the electrons of the faces' cut bonds. The insulator was melted and quenched between the faces by the learned potential PET-MAD, with every mass set to 25 u, under restraints that keep the channel whole, its back bonds free of anions, the anions apart and the film unpolarised. Then r²SCAN relaxed it for up to about eight steps at one k-point, with the channel's inner planes held, and lined up the two sides by the potentials at their atoms. The insulator's edges are medians over 6 cells of the glass alone, which PET-MAD quenched and r²SCAN relaxed. They are from PBE0 with 1/ε∞ of exact exchange, in one snapshot of PET-MAD's zero-point and 300 K vibrations. The channel's edges are HSE06's at r²SCAN's lattice, with the valence edge raised as spin–orbit coupling raises r²SCAN's. The code is our DFT code, but for the channel's lattice and spin–orbit shift and the glass's ε∞, which are VASP's.", "check_against_measurements": {"summary": "This method failed its check, against internal photoemission from one group on 12 channels and photoemission from seven groups on silicon. Between channels, a change in the insulator's conduction edge over the channel's valence edge was 0.68 eV off (root mean square), where 0.5 was allowed and predicting no change gives 0.70. A change of insulator was 0.69 eV off for electrons, against 0.64, and 0.87 for holes, against 0.92. Without silica, both were about twice as far off as predicting no change. Against internal photoemission, the conduction edges of insulators other than silica lay 0.5 eV too low on silicon, on average, and 0.5 eV too high on germanium. Barriers for holes were 0.7 eV too high on average, and Al₂O₃'s and HfO₂'s on silicon 0.9 to 2.3 eV too high. Nine of the alloy channels weren't compared, SiGe among them. The channel's gap, which the barrier for electrons subtracts, is unchecked, as are the density, the permittivity and the bonds.", "properties": {}}, "caveats": ["The potential feels no long-range field, and it sets where the ions near the interface end up, and so the interface's dipole. Melting eight pairs again in r²SCAN moved their mean barriers by up to 0.7 eV, and the standard errors leave that out.", "A stack has a gap if r²SCAN gives it over 0.3 eV at its one k-point. The others are averaged in, and the mean is unsound if they are the majority.", "By our own rule, a cell is partly crystallised if its cations' strongest Bragg peak is over half a perfect crystal's. Glassy ones have 0.15 to 0.4 of it, and some lie between.", "The hybrid's gaps of these glasses can miss those of real films by about 2 eV either way. Silica's is 9.9 eV against a measured 8.9 (Afanas'ev and Stesmans, 2000)."], "this_stack": {"electron_barrier_ev": 1.911, "hole_barrier_ev": 2.449, "r2scan_gap_at_one_k_point_ev": 0.767}, "mean_of_all_stacks": {"electron_barrier_ev": 1.775, "hole_barrier_ev": 2.583, "percent_with_a_gap": 100.0}, "partly_crystallised": false, "strongest_bragg_peak_of_the_cations": 0.248, "mean_atom_of_the_channel_faces": {"bonds_to_insulator_anions": 2.0, "bonds_to_insulator_cations": 0.0, "bonds_along_the_face": 0.0, "share_with_under_four_bonds": 0.0}, "largest_force_left_ev_angstrom": 0.116, "quench_ps": 13.8, "structure_from_learned_potential": {"lattice_angstrom": [[11.361, 0.0, 0.0], [0.0, 11.361, 0.0], [0.0, 0.0, 30.402]], "sites_fractional": [["Ge", 0.0163, 0.0204, 0.4655], ["Ge", 0.2243, 0.2178, 0.4602], ["Ge", 0.0269, 0.5226, 0.4738], ["Ge", 0.2573, 0.721, 0.4794], ["Ge", 0.5037, 0.0172, 0.4697], ["Ge", 0.7311, 0.2187, 0.4633], ["Ge", 0.5243, 0.5166, 0.4707], ["Ge", 0.726, 0.7299, 0.4689], ["Ge", 0.1218, 0.3773, 0.4226], ["Ge", 0.3715, 0.1169, 0.4171], ["Ge", 0.1373, 0.867, 0.4285], ["Ge", 0.3801, 0.6201, 0.4234], ["Ge", 0.6254, 0.3735, 0.4225], ["Ge", 0.8776, 0.1209, 0.4169], ["Ge", 0.6159, 0.8721, 0.4232], ["Ge", 0.877, 0.6224, 0.4256], ["Ge", 0.9993, 0.2543, 0.3738], ["Ge", 0.2461, 0.9906, 0.3742], ["Ge", 0.0028, 0.7503, 0.3783], ["Ge", 0.2508, 0.4991, 0.3757], ["Ge", 0.4989, 0.2508, 0.3747], ["Ge", 0.7456, 0.9941, 0.3746], ["Ge", 0.4966, 0.7488, 0.375], ["Ge", 0.7525, 0.499, 0.3762], ["Ge", 0.125, 0.125, 0.327], ["Ge", 0.375, 0.375, 0.327], ["Ge", 0.125, 0.625, 0.327], ["Ge", 0.375, 0.875, 0.327], ["Ge", 0.625, 0.125, 0.327], ["Ge", 0.875, 0.375, 0.327], ["Ge", 0.625, 0.625, 0.327], ["Ge", 0.875, 0.875, 0.327], ["Ge", 0.0, 0.0, 0.2803], ["Ge", 0.25, 0.25, 0.2803], ["Ge", 0.0, 0.5, 0.2803], ["Ge", 0.25, 0.75, 0.2803], ["Ge", 0.5, 0.0, 0.2803], ["Ge", 0.75, 0.25, 0.2803], ["Ge", 0.5, 0.5, 0.2803], ["Ge", 0.75, 0.75, 0.2803], ["Ge", 0.125, 0.375, 0.2336], ["Ge", 0.375, 0.125, 0.2336], ["Ge", 0.125, 0.875, 0.2336], ["Ge", 0.375, 0.625, 0.2336], ["Ge", 0.625, 0.375, 0.2336], ["Ge", 0.875, 0.125, 0.2336], ["Ge", 0.625, 0.875, 0.2336], ["Ge", 0.875, 0.625, 0.2336], ["Ge", 0.0, 0.25, 0.1868], ["Ge", 0.25, 0.0, 0.1868], ["Ge", 0.0, 0.75, 0.1868], ["Ge", 0.25, 0.5, 0.1868], ["Ge", 0.5, 0.25, 0.1868], ["Ge", 0.75, 0.0, 0.1868], ["Ge", 0.5, 0.75, 0.1868], ["Ge", 0.75, 0.5, 0.1868], ["Ge", 0.125, 0.125, 0.1401], ["Ge", 0.375, 0.375, 0.1401], ["Ge", 0.125, 0.625, 0.1401], ["Ge", 0.375, 0.875, 0.1401], ["Ge", 0.625, 0.125, 0.1401], ["Ge", 0.875, 0.375, 0.1401], ["Ge", 0.625, 0.625, 0.1401], ["Ge", 0.875, 0.875, 0.1401], ["Ge", 0.0041, 0.9968, 0.0927], ["Ge", 0.253, 0.2504, 0.0921], ["Ge", 1.0, 0.5027, 0.0921], ["Ge", 0.255, 0.7454, 0.0937], ["Ge", 0.5006, 0.0003, 0.0936], ["Ge", 0.76, 0.2444, 0.0935], ["Ge", 0.5076, 0.4937, 0.0919], ["Ge", 0.7552, 0.7443, 0.0914], ["Ge", 0.1339, 0.3833, 0.0474], ["Ge", 0.3795, 0.1261, 0.0452], ["Ge", 0.1287, 0.8697, 0.0475], ["Ge", 0.3864, 0.6248, 0.0473], ["Ge", 0.6432, 0.3717, 0.0462], ["Ge", 0.8952, 0.1303, 0.0453], ["Ge", 0.6314, 0.8771, 0.0492], ["Ge", 0.8788, 0.6224, 0.0402], ["Ge", 0.0212, 0.2613, 0.9979], ["Ge", 0.2776, 0.9702, 0.0034], ["Ge", 0.0179, 0.7442, 0.9956], ["Ge", 0.2368, 0.5312, 0.001], ["Ge", 0.5258, 0.2372, 0.0014], ["Ge", 0.7415, 0.0219, 0.0069], ["Ge", 0.4986, 0.7634, 0.0023], ["Ge", 0.795, 0.4577, 0.9942], ["O", 0.2876, 0.4987, 0.9474], ["O", 0.8849, 0.595, 0.8194], ["O", 0.4123, 0.5238, 0.7573], ["O", 0.923, 0.3856, 0.8611], ["O", 0.6254, 0.1121, 0.4795], ["O", 0.4034, 0.2827, 0.7903], ["O", 0.9422, 0.9848, 0.6841], ["Ti", 0.8151, 0.93, 0.5461], ["O", 0.7212, 0.814, 0.8017], ["O", 0.3489, 0.6628, 0.6554], ["O", 0.1117, 0.1948, 0.8529], ["Zr", 0.5086, 0.4229, 0.8132], ["Ti", 0.5273, 0.9981, 0.5802], ["O", 0.3071, 0.2122, 0.8928], ["O", 0.7225, 0.1158, 0.6926], ["O", 0.2057, 0.4756, 0.6626], ["Ti", 0.3539, 0.5219, 0.696], ["O", 0.9474, 0.7703, 0.7568], ["O", 0.9756, 0.8148, 0.9467], ["Zr", 0.2477, 0.569, 0.7936], ["O", 0.4579, 0.9931, 0.5243], ["Zr", 0.4514, 0.2389, 0.6463], ["Zr", 0.8592, 0.6027, 0.6732], ["O", 0.507, 0.1855, 0.7145], ["O", 0.4918, 0.317, 0.9525], ["O", 0.5363, 0.2288, 0.5728], ["Zr", 0.6872, 0.2817, 0.7164], ["O", 0.301, 0.2538, 0.6074], ["Ti", 0.5921, 0.5752, 0.7406], ["Zr", 0.8107, 0.2908, 0.8115], ["O", 0.9315, 0.9897, 0.5124], ["O", 0.2943, 0.1491, 0.6826], ["O", 0.4459, 0.4315, 0.6105], ["O", 0.5514, 0.7319, 0.7275], ["O", 0.5089, 0.0718, 0.6353], ["O", 0.3676, 0.3554, 0.6924], ["Zr", 0.2862, 0.9215, 0.7384], ["Zr", 0.1654, 0.6116, 0.9019], ["Ti", 0.0089, 0.8973, 0.7264], ["Zr", 0.0127, 0.0745, 0.8109], ["Ti", 0.8616, 0.5493, 0.8758], ["O", 0.5726, 0.6152, 0.8047], ["O", 0.0047, 0.2876, 0.6785], ["O", 0.1244, 0.6321, 0.9788], ["O", 0.3093, 0.2625, 0.5042], ["Ti", 0.702, 0.2297, 0.5698], ["O", 0.9714, 0.7343, 0.668], ["Zr", 0.6352, 0.3577, 0.9064], ["Zr", 0.8989, 0.3453, 0.6266], ["O", 0.2747, 0.7406, 0.9157], ["Ti", 0.0713, 0.3519, 0.8425], ["O", 0.9096, 0.3591, 0.9788], ["O", 0.7574, 0.6128, 0.7359], ["O", 0.5832, 0.9614, 0.7665], ["O", 0.7906, 0.4239, 0.6713], ["O", 0.3203, 0.7129, 0.5322], ["Zr", 0.1304, 0.6576, 0.6735], ["Zr", 0.3819, 0.3383, 0.5542], ["Ti", 0.8247, 0.7018, 0.7818], ["O", 0.1679, 0.4244, 0.8831], ["O", 0.4902, 0.7982, 0.8594], ["O", 0.2304, 0.6072, 0.7283], ["O", 0.5204, 0.6341, 0.5999], ["O", 0.7084, 0.2065, 0.9096], ["O", 0.114, 0.4494, 0.794], ["Zr", 0.0177, 0.3754, 0.7379], ["O", 0.1575, 0.6389, 0.6048], ["Zr", 0.1872, 0.2979, 0.6588], ["O", 0.3517, 0.8084, 0.7802], ["O", 0.7781, 0.2458, 0.5178], ["O", 0.773, 0.9606, 0.955], ["Zr", 0.6154, 0.4864, 0.6246], ["O", 0.6092, 0.4107, 0.7561], ["Zr", 0.4066, 0.1386, 0.8372], ["O", 0.6685, 0.8982, 0.6661], ["O", 0.8205, 0.18, 0.6117], ["Zr", 0.8054, 0.0082, 0.6461], ["Zr", 0.5284, 0.7985, 0.7901], ["Ti", 0.0882, 0.496, 0.5806], ["O", 0.1765, 0.6618, 0.8396], ["O", 0.8739, 0.9018, 0.5977], ["O", 0.5446, 0.7181, 0.9502], ["O", 0.4202, 0.9075, 0.6957], ["O", 0.6283, 0.1213, 0.986], ["O", 0.156, 0.8301, 0.7047], ["Zr", 0.5623, 0.0142, 0.702], ["Zr", 0.1467, 0.1032, 0.9091], ["O", 0.3763, 0.8542, 0.9887], ["O", 0.1128, 0.9884, 0.7619], ["O", 0.5268, 0.5435, 0.6846], ["O", 0.6887, 0.0275, 0.5701], ["O", 0.7654, 0.7974, 0.5189], ["O", 0.5669, 0.0624, 0.8473], ["Zr", 0.3674, 0.8854, 0.9041], ["O", 0.692, 0.4046, 0.8442], ["O", 0.9853, 0.0604, 0.9421], ["O", 0.775, 0.9504, 0.8737], ["O", 0.6993, 0.6473, 0.6465], ["O", 0.7334, 0.3833, 0.5866], ["O", 0.4942, 0.295, 0.8641], ["O", 0.1189, 0.1247, 0.4859], ["O", 0.0732, 0.3419, 0.6021], ["O", 0.124, 0.6409, 0.4847], ["O", 0.6947, 0.1853, 0.7796], ["Zr", 0.3422, 0.6097, 0.5864], ["O", 0.3483, 0.4772, 0.8391], ["O", 0.3361, 0.0777, 0.7723], ["O", 0.7402, 0.4759, 0.94], ["O", 0.8381, 0.3509, 0.749], ["O", 0.3011, 0.0038, 0.8624], ["O", 0.1262, 0.2298, 0.9574], ["O", 0.9864, 0.5999, 0.9038], ["O", 0.5046, 0.8585, 0.602], ["Ti", 0.9188, 0.9428, 0.9145], ["O", 0.1827, 0.2913, 0.7324], ["Zr", 0.6497, 0.0416, 0.9095], ["Zr", 0.5397, 0.7459, 0.6535], ["Ti", 0.3337, 0.2195, 0.7371], ["O", 0.9945, 0.2565, 0.7916], ["O", 0.8527, 0.1331, 0.8372], ["O", 0.0341, 0.9774, 0.8682], ["Zr", 0.3496, 0.3803, 0.8999], ["O", 0.2429, 0.9904, 0.9474], ["O", 0.603, 0.3244, 0.6583], ["O", 0.5118, 0.5011, 0.8925], ["O", 0.8881, 0.9883, 0.7737], ["O", 0.0048, 0.4818, 0.5291], ["O", 0.4994, 0.9775, 0.9294], ["O", 0.0055, 0.5365, 0.7093], ["O", 0.7455, 0.6586, 0.8857], ["Zr", 0.5766, 0.663, 0.8894], ["O", 0.2491, 0.4691, 0.5615], ["Zr", 0.7339, 0.0103, 0.8071], ["O", 0.9464, 0.5228, 0.6181], ["O", 0.6312, 0.6191, 0.4894], ["O", 0.4718, 0.4657, 0.5209]]}, "structure_after_r2scan": {"lattice_angstrom": [[11.361, 0.0, 0.0], [0.0, 11.361, 0.0], [0.0, 0.0, 30.402]], "sites_fractional": [["Ge", 0.0089, 0.0216, 0.4639], ["Ge", 0.2191, 0.2192, 0.4603], ["Ge", 0.0223, 0.5253, 0.4711], ["Ge", 0.2489, 0.7279, 0.4731], ["Ge", 0.5014, 0.0161, 0.4675], ["Ge", 0.7284, 0.217, 0.4624], ["Ge", 0.5216, 0.5161, 0.467], ["Ge", 0.7213, 0.7315, 0.4672], ["Ge", 0.1195, 0.3778, 0.4223], ["Ge", 0.3683, 0.1208, 0.4175], ["Ge", 0.1324, 0.8726, 0.4268], ["Ge", 0.3772, 0.6209, 0.4216], ["Ge", 0.6245, 0.3719, 0.4217], ["Ge", 0.8743, 0.1229, 0.4157], ["Ge", 0.6118, 0.8711, 0.4219], ["Ge", 0.8731, 0.6254, 0.4246], ["Ge", 0.999, 0.2542, 0.3728], ["Ge", 0.2463, 0.993, 0.3733], ["Ge", 0.0021, 0.7509, 0.377], ["Ge", 0.249, 0.4981, 0.3746], ["Ge", 0.4982, 0.2501, 0.3738], ["Ge", 0.7435, 0.9935, 0.3738], ["Ge", 0.4955, 0.7473, 0.3732], ["Ge", 0.7514, 0.4986, 0.3752], ["Ge", 0.125, 0.125, 0.327], ["Ge", 0.375, 0.375, 0.327], ["Ge", 0.125, 0.625, 0.327], ["Ge", 0.375, 0.875, 0.327], ["Ge", 0.625, 0.125, 0.327], ["Ge", 0.875, 0.375, 0.327], ["Ge", 0.625, 0.625, 0.327], ["Ge", 0.875, 0.875, 0.327], ["Ge", 0.0, 0.0, 0.2803], ["Ge", 0.25, 0.25, 0.2803], ["Ge", 0.0, 0.5, 0.2803], ["Ge", 0.25, 0.75, 0.2803], ["Ge", 0.5, 0.0, 0.2803], ["Ge", 0.75, 0.25, 0.2803], ["Ge", 0.5, 0.5, 0.2803], ["Ge", 0.75, 0.75, 0.2803], ["Ge", 0.125, 0.375, 0.2336], ["Ge", 0.375, 0.125, 0.2336], ["Ge", 0.125, 0.875, 0.2336], ["Ge", 0.375, 0.625, 0.2336], ["Ge", 0.625, 0.375, 0.2336], ["Ge", 0.875, 0.125, 0.2336], ["Ge", 0.625, 0.875, 0.2336], ["Ge", 0.875, 0.625, 0.2336], ["Ge", 0.0, 0.25, 0.1868], ["Ge", 0.25, 0.0, 0.1868], ["Ge", 0.0, 0.75, 0.1868], ["Ge", 0.25, 0.5, 0.1868], ["Ge", 0.5, 0.25, 0.1868], ["Ge", 0.75, 0.0, 0.1868], ["Ge", 0.5, 0.75, 0.1868], ["Ge", 0.75, 0.5, 0.1868], ["Ge", 0.125, 0.125, 0.1401], ["Ge", 0.375, 0.375, 0.1401], ["Ge", 0.125, 0.625, 0.1401], ["Ge", 0.375, 0.875, 0.1401], ["Ge", 0.625, 0.125, 0.1401], ["Ge", 0.875, 0.375, 0.1401], ["Ge", 0.625, 0.625, 0.1401], ["Ge", 0.875, 0.875, 0.1401], ["Ge", 0.0, 0.0001, 0.0931], ["Ge", 0.2509, 0.2525, 0.0924], ["Ge", 0.9967, 0.5053, 0.0921], ["Ge", 0.2512, 0.7486, 0.0939], ["Ge", 0.497, 0.0033, 0.0938], ["Ge", 0.7567, 0.2479, 0.0929], ["Ge", 0.5049, 0.496, 0.0919], ["Ge", 0.7508, 0.747, 0.0915], ["Ge", 0.13, 0.3855, 0.0475], ["Ge", 0.3747, 0.1281, 0.0441], ["Ge", 0.1235, 0.8733, 0.0475], ["Ge", 0.3807, 0.6269, 0.0472], ["Ge", 0.6383, 0.374, 0.0445], ["Ge", 0.8902, 0.1322, 0.0443], ["Ge", 0.625, 0.8793, 0.0488], ["Ge", 0.8733, 0.6256, 0.0394], ["Ge", 0.0137, 0.2673, 0.9983], ["Ge", 0.2704, 0.9729, 0.0032], ["Ge", 0.0132, 0.7479, 0.9961], ["Ge", 0.2298, 0.5351, 0.0012], ["Ge", 0.521, 0.2379, 0.0006], ["Ge", 0.7346, 0.0243, 0.0069], ["Ge", 0.4883, 0.7686, 0.003], ["Ge", 0.7896, 0.4618, 0.9923], ["O", 0.2775, 0.4993, 0.9475], ["O", 0.8671, 0.5956, 0.8195], ["O", 0.3993, 0.5304, 0.7553], ["O", 0.9098, 0.3907, 0.8599], ["O", 0.6316, 0.0996, 0.4749], ["O", 0.3905, 0.2857, 0.7888], ["O", 0.9181, 0.9822, 0.6846], ["Ti", 0.8036, 0.9341, 0.5446], ["O", 0.7035, 0.8189, 0.8014], ["O", 0.3346, 0.671, 0.6547], ["O", 0.0966, 0.2014, 0.8532], ["Zr", 0.4953, 0.426, 0.8115], ["Ti", 0.5115, 0.9958, 0.5797], ["O", 0.2952, 0.2181, 0.8906], ["O", 0.7026, 0.1132, 0.6928], ["O", 0.19, 0.4844, 0.6597], ["Ti", 0.337, 0.5277, 0.694], ["O", 0.9243, 0.7704, 0.7559], ["O", 0.9739, 0.8188, 0.9467], ["Zr", 0.2377, 0.5825, 0.7928], ["O", 0.4542, 0.9936, 0.5221], ["Zr", 0.4371, 0.2435, 0.6449], ["Zr", 0.8425, 0.6073, 0.6732], ["O", 0.4888, 0.1874, 0.7135], ["O", 0.4835, 0.3148, 0.9514], ["O", 0.5248, 0.2268, 0.5696], ["Zr", 0.673, 0.2813, 0.7161], ["O", 0.2867, 0.2619, 0.6058], ["Ti", 0.5735, 0.5788, 0.7392], ["Zr", 0.7968, 0.2964, 0.8107], ["O", 0.9184, 0.9934, 0.5099], ["O", 0.2799, 0.158, 0.6805], ["O", 0.4463, 0.4177, 0.6105], ["O", 0.535, 0.7366, 0.7263], ["O", 0.4908, 0.0735, 0.6339], ["O", 0.3521, 0.3627, 0.6906], ["Zr", 0.2635, 0.9179, 0.7418], ["Zr", 0.1507, 0.6151, 0.9021], ["Ti", 0.9839, 0.9046, 0.7294], ["Zr", 0.998, 0.0821, 0.8118], ["Ti", 0.8458, 0.5522, 0.877], ["O", 0.5601, 0.6189, 0.8031], ["O", 0.9914, 0.2972, 0.6768], ["O", 0.1177, 0.635, 0.9785], ["O", 0.2968, 0.2638, 0.506], ["Ti", 0.6878, 0.2313, 0.5694], ["O", 0.9542, 0.7369, 0.6652], ["Zr", 0.6224, 0.3602, 0.9056], ["Zr", 0.8874, 0.3507, 0.6244], ["O", 0.2673, 0.7405, 0.9133], ["Ti", 0.0589, 0.3594, 0.8414], ["O", 0.9047, 0.3646, 0.9774], ["O", 0.74, 0.6172, 0.7349], ["O", 0.5653, 0.9641, 0.7663], ["O", 0.7762, 0.4314, 0.6683], ["O", 0.3053, 0.7314, 0.527], ["Zr", 0.1121, 0.6648, 0.6732], ["Zr", 0.3721, 0.3496, 0.5535], ["Ti", 0.8037, 0.7018, 0.7825], ["O", 0.1568, 0.4308, 0.8823], ["O", 0.4774, 0.8003, 0.8591], ["O", 0.214, 0.609, 0.7273], ["O", 0.5007, 0.6302, 0.5986], ["O", 0.6967, 0.2097, 0.9067], ["O", 0.1041, 0.4553, 0.7929], ["Zr", 0.0055, 0.381, 0.7372], ["O", 0.1418, 0.6538, 0.6039], ["Zr", 0.1749, 0.3053, 0.657], ["O", 0.3319, 0.7959, 0.7809], ["O", 0.7673, 0.2429, 0.5179], ["O", 0.7654, 0.9619, 0.9548], ["Zr", 0.6061, 0.4846, 0.6245], ["O", 0.5943, 0.414, 0.754], ["Zr", 0.3953, 0.1434, 0.8365], ["O", 0.6448, 0.9001, 0.6638], ["O", 0.8053, 0.183, 0.6125], ["Zr", 0.784, 0.0102, 0.6448], ["Zr", 0.5127, 0.8002, 0.7899], ["Ti", 0.0768, 0.5063, 0.5808], ["O", 0.1549, 0.6632, 0.8398], ["O", 0.8624, 0.91, 0.5965], ["O", 0.5371, 0.718, 0.9518], ["O", 0.3931, 0.9154, 0.6983], ["O", 0.6236, 0.1234, 0.9838], ["O", 0.1333, 0.8322, 0.7076], ["Zr", 0.5395, 0.0155, 0.7015], ["Zr", 0.135, 0.1096, 0.9092], ["O", 0.3638, 0.854, 0.987], ["O", 0.0946, 0.9942, 0.7631], ["O", 0.5116, 0.5479, 0.6826], ["O", 0.6739, 0.0253, 0.571], ["O", 0.7564, 0.8001, 0.5178], ["O", 0.5556, 0.0663, 0.8476], ["Zr", 0.3553, 0.8897, 0.9044], ["O", 0.6768, 0.4087, 0.8428], ["O", 0.9745, 0.0651, 0.9423], ["O", 0.7648, 0.9562, 0.8732], ["O", 0.6848, 0.6517, 0.6442], ["O", 0.722, 0.386, 0.5846], ["O", 0.4818, 0.2998, 0.8625], ["O", 0.1104, 0.1267, 0.484], ["O", 0.0609, 0.3497, 0.5995], ["O", 0.1163, 0.6474, 0.4768], ["O", 0.6799, 0.1892, 0.7791], ["Zr", 0.322, 0.6393, 0.5833], ["O", 0.337, 0.4855, 0.8376], ["O", 0.3177, 0.0815, 0.7719], ["O", 0.7366, 0.4765, 0.937], ["O", 0.824, 0.3532, 0.7475], ["O", 0.2918, 0.007, 0.8618], ["O", 0.116, 0.2352, 0.9567], ["O", 0.9708, 0.6027, 0.9047], ["O", 0.476, 0.8558, 0.6005], ["Ti", 0.91, 0.9464, 0.915], ["O", 0.1682, 0.2967, 0.7306], ["Zr", 0.6407, 0.0435, 0.9101], ["Zr", 0.5249, 0.7435, 0.6519], ["Ti", 0.3173, 0.2205, 0.7361], ["O", 0.9817, 0.2629, 0.791], ["O", 0.8385, 0.1385, 0.8358], ["O", 0.023, 0.9842, 0.8686], ["Zr", 0.3374, 0.3869, 0.8986], ["O", 0.2333, 0.9966, 0.9472], ["O", 0.596, 0.3194, 0.6573], ["O", 0.4985, 0.5038, 0.8934], ["O", 0.8735, 0.9904, 0.7741], ["O", 0.0026, 0.4939, 0.5276], ["O", 0.4922, 0.9741, 0.9297], ["O", 0.9904, 0.5418, 0.7083], ["O", 0.73, 0.6638, 0.8848], ["Zr", 0.5618, 0.6668, 0.8907], ["O", 0.2461, 0.4891, 0.5618], ["Zr", 0.7169, 0.0142, 0.8071], ["O", 0.935, 0.5288, 0.6167], ["O", 0.6272, 0.6188, 0.4861], ["O", 0.4666, 0.4618, 0.5162]]}, "definitions": "The barrier for holes is the channel's valence edge less the insulator's, and that for electrons is the insulator's conduction edge less the channel's. By our own rule, the glass's valence edge passes over one filled level for every 20 anions, which in oxides usually puts it 0.2 to 0.7 eV under the highest, and with nitrogen can put it further. Its conduction edge passes over up to as many empty levels that are spread over fewer than ten atoms.", "run_times": ["r²SCAN and HSE06 on the channel's crystal in our DFT code (8 atoms): 44 s on 16 vCPUs (Intel Xeon).", "melt, quench and vibrations of the glass with PET-MAD, 6 runs (99 atoms): 1,515 to 1,631 s each on 4 vCPUs (AMD EPYC).", "r²SCAN relaxation of the glass in our DFT code, 6 runs (99 atoms): 95 to 451 s each on 16 vCPUs (AMD EPYC, Intel Xeon).", "levels of the glass in our DFT code, once with HSE06 and twice with dielectric-dependent PBE0, 6 runs (99 atoms): 178 to 382 s each on 16 vCPUs (AMD EPYC, Intel Xeon).", "melt and quench of the insulator on the channel with PET-MAD, 10 runs (224 atoms): 711 to 2,291 s each on 16 vCPUs (AMD EPYC, Intel Xeon).", "r²SCAN relaxation of the stack in our DFT code, 10 runs (224 atoms): 190 to 788 s each on 16 vCPUs (AMD EPYC, Intel Xeon)."]}